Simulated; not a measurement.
{"formula": "Ni2Cu2Zn", "space_group": "C2/m", "property": "relaxed structure and formation energy", "method": {"name": "r²SCAN", "program": "dft", "known_error": "On alloys and other crystals with few anions or none in our tests, it missed measured formation enthalpies by 0.05 eV per atom and volumes by 1.5% on average. Its competing phases and elements may have used any of our builds. Put on one zero, their energies agreed within 0.13 meV per atom in nine of ten, but about one magnetic run in fifty ended in another state."}, "notes": ["A learned potential took the relaxation's first steps, and DFT finished it. No distortion of lower symmetry was looked for, except any that an order of spins or orbitals brings, so the crystal may be unstable against one.", "The hull is built from a list of measured and predicted phases of these elements, in the same method. Most of those were relaxed by a learned potential and then loosely by DFT, which in a few left the potential's cell as it was.", "In our tests the cohesive energies of 22 transition metals missed by 0.4 eV per atom on average, and a compound carries its elements' errors in proportion.", "The states at the Fermi level are averaged over about 0.1 eV.", "The formation energy is relative to ferromagnetic fcc Ni, fcc Cu and hcp Zn.", "Our list of phases has no other structure of this formula, so none was compared."], "structure": {"cell": {"a": 7.924, "b": 3.589, "c": 5.596, "beta": 134.96}, "sites": [["Ni", "4i", 0.4001, 0, 0.2015], ["Cu", "4i", 0.1975, 0, 0.6008], ["Zn", "2a", 0, 0, 0]], "relaxed_in": "r²SCAN", "before_relaxation": {"source": "a calculated one from the Alexandria database", "space_group": "C2/m", "cell": {"a": 8.062, "b": 3.612, "c": 5.694, "beta": 134.89}, "sites": [["Ni", "4i", 0.3998, 0, 0.2014], ["Cu", "4i", 0.1973, 0, 0.6007], ["Zn", "2a", 0, 0, 0]]}}, "values": {"formation_energy_eV_per_atom": -0.057, "energy_above_hull_meV_per_atom": 44, "cohesive_energy_eV_per_atom": 3.77, "band_gap_eV": 0.0, "states_at_fermi_level_per_eV_per_atom": 0.58, "unenhanced_sommerfeld_coefficient_mJ_per_K2_per_mol_of_atoms": 1.38, "density_g_per_cm3": 9.14, "volume_Å3_per_atom": 11.26, "magnetic_order": "none", "dimensions_of_bonding": 3, "is_polar": false, "nearest_neighbours_Å": {"Cu–Cu": 2.47, "Ni–Ni": 2.49, "Ni–Zn": 2.5}, "neighbours": {"Ni": "3 Ni (1 at 2.49 and 2 at 2.53 Å), 6 Cu (3 at 2.50, 2 at 2.52 and 1 at 2.53 Å) and 3 Zn (1 at 2.50 and 2 at 2.53 Å) [cuboctahedron]", "Cu": "3 Cu (1 at 2.47 and 2 at 2.55 Å), 6 Ni (3 at 2.50, 2 at 2.52 and 1 at 2.53 Å) and 3 Zn (1 at 2.51 and 2 at 2.53 Å) [cuboctahedron]", "Zn": "6 Ni (2 at 2.50 and 4 at 2.53 Å) and 6 Cu (2 at 2.51 and 4 at 2.53 Å) [cuboctahedron]"}, "shortest_distances_of_other_pairs_Å": {"Zn–Zn": 3.59}, "lowest_mixture_of_other_formulas": [{"formula": "NiZn", "space_group": "P4/mmm", "share_of_atoms": 0.4, "formation_energy_eV_per_atom": -0.254, "structure_is_from": "the Materials Project"}, {"formula": "Cu", "share_of_atoms": 0.4}, {"formula": "Ni", "share_of_atoms": 0.2}], "energy_above_that_mixture_meV_per_atom": 44}, "notes_on_the_results": {"notes": ["The relaxed crystal is itself among the listed phases, one from Alexandria.", "No lower state came from starting with parallel or opposed spins."]}, "run_times": {"relaxation_and_ground_state": ["The learned potential PET-OMat, first guess at the structure, which DFT may not use (5 atoms): 8 s on 4 vCPUs (AMD EPYC).", "r²SCAN single point, 7 runs (5 atoms): from 9 s (640 k-points, light settings) to 25 s (640 k-points, spin-polarised, light settings) on 4 vCPUs (AMD EPYC), summing to 2.0 min.", "r²SCAN single point, 4 runs (10 atoms, 320 k-points, spin-polarised, light settings): 10 to 16 s each on 16 vCPUs (AMD EPYC), summing to 49 s.", "r²SCAN relaxation, 2 runs (5 atoms): 10 s (640 k-points, 6 steps) and 18 s (1,792 k-points, 5 steps) on 16 vCPUs (AMD EPYC).", "r²SCAN single point with band energies (5 atoms, 768 k-points, bands at 938 k-points): 10 s on 16 vCPUs (AMD EPYC).", "Together these used 32 vCPU-minutes."]}}